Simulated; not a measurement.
{"formula": "NbMoIrPt", "space_group": "Pmmm", "property": "orbital make-up of the electronic states", "method": {"name": "r²SCAN, with Löwdin's projections of the states", "program": "our DFT code", "known_error": "In our tests on 61 crystals, our DFT code and VASP agreed within 0.05 eV on a centre and 1 point on a share nine times in ten, but another choice of orbitals often changes a share by 10 to 60% of itself, and typically moves a centre by 0.1 eV, or by 0.3 for an early metal's d and 0.7 for a metal's p."}, "notes": ["Our DFT code projects the states on free atoms' orbitals, made orthogonal by Löwdin's method, and our own script averages over energy, so counts and shares are approximate.", "A shell's centre is the mean energy of the middle 80% of its filled states, over all its element's atoms, and its marks are the means around their 10% and 90% points. Its count includes its share of the bonds, so a formally empty shell has one too.", "Energies are from the Fermi level, and states are counted down to −12 eV, or −17 for Nb 4d and Mo 4d. A shell may have gaps between its marks, so its centre is a mean and needn't be a level. Weight in a distant band can pull a mark far out, and the centre too.", "Densities of states are of both spins, and are converged to about 5%, except beside narrow peaks and in dips. Those at the Fermi level are averaged over about 0.1 eV, so beside a steep edge they take in its tail.", "The rest of the states lies in shells that aren't named, such as most elements' outer s, or in no orbital, as between the atoms. Most metals' empty p shells aren't projected on, so their neighbours' counts and shares take in part of that weight.", "These states are calculated without spin–orbit coupling, which would split Ir 5d and Pt 5d."], "structure": {"cell": {"a": 3.926, "b": 3.928, "c": 3.998}, "sites": [["Nb", "1a", 0, 0, 0], ["Mo", "1f", 0.5, 0.5, 0], ["Ir", "1d", 0.5, 0, 0.5], ["Pt", "1g", 0, 0.5, 0.5]], "relaxed_in": "r²SCAN", "starting_structure": "a calculated one from the Alexandria database"}, "values": {"filled_shells": {"Nb 4d": {"electrons_per_atom": 4.2, "centre_eV": -2.94, "lower_mark_eV": -6.0, "upper_mark_eV": -0.7}, "Mo 4d": {"electrons_per_atom": 5.2, "centre_eV": -2.65, "lower_mark_eV": -5.8, "upper_mark_eV": -0.5}, "Ir 5d": {"electrons_per_atom": 7.9, "centre_eV": -3.37, "lower_mark_eV": -5.7, "upper_mark_eV": -1.2}, "Pt 5d": {"electrons_per_atom": 8.7, "centre_eV": -4.35, "lower_mark_eV": -6.0, "upper_mark_eV": -1.8}}, "states_at_the_fermi_level_per_eV_per_atom": 0.47, "mean_states_per_eV_per_atom_in_ranges_from_the_fermi_level": {"−1.5 to 0 eV": 0.85, "−0.3 to 0 eV": 0.53, "0 to 0.3 eV": 0.47, "0 to 1.5 eV": 0.66}, "shares_at_the_fermi_level_percent": {"Mo 4d": 41, "Nb 4d": 22, "Ir 5d": 15, "Pt 5d": 11, "the rest": 11}, "states_at_the_fermi_level_per_eV_per_atom_of_its_element": {"Nb 4d": 0.42, "Mo 4d": 0.77, "Ir 5d": 0.29, "Pt 5d": 0.21}}, "ground_state": {"method": "r²SCAN", "program": "our DFT code", "energy_above_hull_meV_per_atom": 15, "magnetic_order": "none"}, "notes_on_the_results": {"notes": ["Within 1.5 eV of the Fermi level the density of states, per eV and atom and averaged over about 0.1 eV, is highest (1.27) at the lower end of that range. Within 1.5 eV of the Fermi level it is lowest (0.46) at +0.05 eV."]}, "run_times": {"this_property": ["Our DFT code, r²SCAN single point with density of states (4 atoms, 9×9×9 k-mesh, 17×17×17 k-mesh for the density of states): 40 s on 4 vCPUs (AMD EPYC)."]}}